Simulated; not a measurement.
{"subject": "A step of wet etching: the Si–O bond of Si(OH)₃–OAs(OH)₂, attacked in water by F⁻, with 3 further water molecules", "context": "The cluster is a free molecule that stands for one site of arsenic-doped oxide, with no lattice to hold it. The etchant is met in ammonium fluoride and buffered HF. Clusters and etchants are crossed systematically, so this needn't be a workable etch, and one step's rate isn't a film's etch rate.", "cluster_smiles": "O[As](O)[O:2][Si:1](O)(O)O", "etchant_smiles": "[F-:3]", "numbered_atoms": "1 is the centre, 2 leaves it, and 3 or an atom like it attacks. Protons on N, O, S and halogens are free to move, so the names are of the starting forms.", "total_charge": -1, "method": {"search": "A learned potential (OrbMol-v2), with a correction for the solvent that we fitted to DFT, searched at random for the complexes, intermediates and saddles, with protons passing directly or by way of the other molecules. It kept only paths on which the named etchant breaks the named bond, though a water may bind the centre too, and which leave the cluster's other bonds whole. So an attack by another of the molecules, on another bond or on a capping group may be faster. Most of that search ran on a quicker network that we taught to copy the potential, which then refined the lowest. All structures are closed shells, so no path by way of radicals, or of the solid's own electrons and holes, was searched.", "structures_and_vibrations": "B3LYP-D4 in PySCF, in a C-PCM continuum of water with SMD's radii (but at least 2 Å for metals), then converged the lowest candidates, followed each saddle downhill to both its ends by relaxations in short steps, and gave the vibrations, by differences of its forces. Its basis is def2-SVP on H to F, and def2-TZVP on heavier atoms without the main groups' f functions, with diffuse functions on N, chalcogens and halogens. Every structure, vibration and energy here is from DFT or beyond. ", "energies": "Final energies are single points by PySCF, in the def2-TZVPD basis with density fitting, in SMD's continuum of water at 25 °C, with SMD18's radii for Br and I and at least 2 Å for each metal. Elements past Kr have def2's scalar-relativistic core potentials, and there is no other relativity, no spin–orbit coupling and no counterpoise correction. The second continuum is C-PCM, with 1.2 times the van der Waals radii (1.32 Å for H, and at least 2.4 Å for metals) and no surface tensions. The values in a vacuum are on the same structures. There most ions with two or more negative charges don't bind their last electrons, which only the basis holds in. CCSD(T) is a composite estimate of its basis limit in a vacuum, with ωB97M-V's solvation energy added: Hartree–Fock in quadruple zeta, MP2's correlation extrapolated from triple and quadruple zeta (both by PySCF), and Psi4's DLPNO-CCSD(T) less its local MP2 in triple zeta, with its normal cut-offs, but for a tight one on pairs and looser ones on triples. The bases are jun-cc-pV(n+d)Z for H, B to F and Al to Cl, cc-pwCVnZ for the d block, and aug-cc-pwCVnZ less its highest diffuse shell for the heavier p block, with core potentials from Cu on. The d block's outer cores and the heavier p block's d shells are correlated, and other cores are frozen. On 14 small reactions of ours, the local approximation was 0.014 eV (0.6% of their mean size) from canonical CCSD(T) on average, and at most 0.04 eV (3%), and bound every complex a little too weakly.", "charges_and_bond_orders": "Charges, Wiberg's bond orders (both in intrinsic atomic orbitals) and frontier levels are ωB97M-V's in SMD. Atoms are numbered by their lines in that point's own structure, and angles are in degrees.", "free_energies": "A free energy adds to each method's energy the zero-point and thermal terms of a rigid rotor and harmonic oscillator, with Grimme's free-rotor entropy for soft modes, at 1 mol/L. Each state is the lowest arrangement that was found for it, with no symmetry number or entropy of conformers, so values are for one bond. Changes of conformer and of hydrogen bonds, the moves of protons away from an intermediate's centre or within the reactants' and products' complexes, and a metal's uptake of water are all taken to be fast.", "barriers_and_rates": "The barrier is the largest rise in free energy along the path, from the separate reactants, their complex, or any intermediate that is reached before that rise's top. B3LYP-D4, with estimated thermal terms, judges which minima off the path are so reached. But where such a minimum seemed deep enough to raise the barrier, and its way in lay within about 30 kJ/mol of that top, ωB97M-V at 25 °C settles it for all methods. Every method's barrier is along the path that is lowest by ωB97M-V, which needn't be its own lowest. Rates are Eyring's, with no tunnelling or recrossing. The continuum is that of pure water at 25 °C at every temperature, which is a rough stand-in for a hot or concentrated bath, and its own entropy is counted in the energy. Bringing molecules together costs a gas's entropy here, so a barrier from the separate reactants probably grows too fast with temperature, by roughly 15 kJ/mol in 100 K, and these rates give no reliable activation energy."}, "known_errors": "These calculations missed their check against measurements, in every method. On 31 measured rates of molecules in water, ωB97M-V's barriers are 13 kJ/mol (17%) off on average, which is over a hundredfold in rate. It orders 49 of 53 clearly different pairs of molecules' rates rightly, but its differences are about as far off as the measured ones are large. Against 19 etch rates of Si, Ge and their compounds, each taken as one site's barrier, it's 27 kJ/mol (30%) off, and orders only 16 of 21 clear pairs rightly, so it doesn't predict selectivities. Its 22 activation energies are 30 kJ/mol (51%) too low on average. No molecule tested an oxidation, fluoride's attack on Si, or any bond of Si or Ge but Si–O, and nothing tested HfO₂, ZrO₂, a low-k film or any III–V compound but AlN. For Si–O bonds, ωB97M-V's barriers are 13 kJ/mol (19%) too high on average for four methylsiloxanes with H₃O⁺ and OH⁻, but 30 (30%) too low against six etch rates of silica. In our own tests, three new searches in place of the one, with an earlier and less thorough way of following them up, moved 102 barriers by 4 kJ/mol (6%) on average, 13 of them by over 10, and by at most 26. Converging and vibrating the structures again in a triple-zeta basis on every atom moved 21 smaller cases' barriers by 1.2 kJ/mol (1.4%) on average, and by at most 4. The forces leave out the grid's response. Adding it, on a finer grid, moved 34 structures' free energies by 0.3 kJ/mol on average (0.4% of a typical barrier), and by at most 3.", "separate_reactants": {"about": "The zero of every level is the cluster alone at 1 mol/L, and the etchant together with its waters at 1 mol/L, each in the continuum.", "cluster": {"centre": "Si5", "centre's_charge": 1.93, "centre's_neighbours": [{"atoms": "Si5–O4", "group": "O(As), which leaves", "length_ang": 1.64, "bond_order": 0.74, "charge": -0.97, "hydrogen_bonds_accepted": 0}, {"atoms": "Si5–O6", "group": "OH", "length_ang": 1.634, "bond_order": 0.75, "charge": -0.92, "hydrogen_bonds_accepted": 0, "angle_from_the_leaving_atom": 111}, {"atoms": "Si5–O7", "group": "OH", "length_ang": 1.636, "bond_order": 0.74, "charge": -0.92, "hydrogen_bonds_accepted": 0, "angle_from_the_leaving_atom": 112}, {"atoms": "Si5–O8", "group": "OH", "length_ang": 1.639, "bond_order": 0.75, "charge": -0.94, "hydrogen_bonds_accepted": 0, "angle_from_the_leaving_atom": 108}], "highest_filled_eV": -10.252, "lowest_empty_eV": 0.739}, "etchant_with_its_waters": {"molecules": "F⁻ + 3 H₂O", "highest_filled_eV": -11.043, "imaginary_modes_counted_as_real_per_cm": ["44i"]}}, "mechanism": "associative: the centre takes a new group, and the bond breaks afterwards", "lowest_path_found": [{"point": "the reactants' complex", "molecules": "AsSiH₅O₆ + F⁻ + 3 H₂O", "free_energy_at_25_C_kJ_per_mol": {"ωB97M-V": 12.4, "PBE0-D3(BJ)": 2.9, "r²SCAN-D4": -0.7, "LC-ωPBE-D3(BJ)": 13.1, "ωB97M-V in C-PCM": -4.3}, "energy_without_thermal_terms_by_ωB97M-V_kJ_per_mol": -69.7, "centre": "Si5", "centre's_charge": 1.91, "centre's_neighbours": [{"atoms": "Si5–O4", "group": "O(As), which leaves", "length_ang": 1.63, "bond_order": 0.76, "charge": -0.97, "hydrogen_bonds_accepted": 0}, {"atoms": "Si5–O6", "group": "OH", "length_ang": 1.622, "bond_order": 0.78, "charge": -0.96, "hydrogen_bonds_accepted": 0, "angle_from_the_leaving_atom": 113}, {"atoms": "Si5–O7", "group": "OH", "length_ang": 1.644, "bond_order": 0.72, "charge": -0.92, "hydrogen_bonds_accepted": 1, "angle_from_the_leaving_atom": 110}, {"atoms": "Si5–O8", "group": "OH", "length_ang": 1.645, "bond_order": 0.73, "charge": -0.92, "hydrogen_bonds_accepted": 0, "angle_from_the_leaving_atom": 110}]}, {"point": "saddle 1", "what": "Between the two ends of its descents, Si5–F9 forms.", "unstable_mode_per_cm": "164i", "that_mode_mostly_changes": ["Si5–F9"], "free_energy_at_25_C_kJ_per_mol": {"ωB97M-V": 40.0, "PBE0-D3(BJ)": 44.4, "r²SCAN-D4": 33.3, "LC-ωPBE-D3(BJ)": 49.2, "ωB97M-V in C-PCM": 29.5}, "energy_without_thermal_terms_by_ωB97M-V_kJ_per_mol": -41.6, "centre": "Si5", "centre's_charge": 1.89, "centre's_neighbours": [{"atoms": "Si5–O4", "group": "O(As), which leaves", "length_ang": 1.649, "bond_order": 0.7, "charge": -0.96, "hydrogen_bonds_accepted": 0}, {"atoms": "Si5–O6", "group": "OH", "length_ang": 1.66, "bond_order": 0.72, "charge": -0.92, "hydrogen_bonds_accepted": 0, "angle_from_the_leaving_atom": 119}, {"atoms": "Si5–O7", "group": "OH", "length_ang": 1.687, "bond_order": 0.65, "charge": -0.95, "hydrogen_bonds_accepted": 0, "angle_from_the_leaving_atom": 98}, {"atoms": "Si5–O8", "group": "OH", "length_ang": 1.656, "bond_order": 0.73, "charge": -0.92, "hydrogen_bonds_accepted": 0, "angle_from_the_leaving_atom": 115}, {"atoms": "Si5–F9", "group": "F", "length_ang": 2.153, "bond_order": 0.23, "charge": -0.66, "hydrogen_bonds_accepted": 2, "angle_from_the_leaving_atom": 83}]}, {"point": "intermediate 1", "what": "an adduct", "molecules": "AsSiH₅O₆F⁻ + 3 H₂O", "free_energy_at_25_C_kJ_per_mol": {"ωB97M-V": 25.4, "PBE0-D3(BJ)": 27.1, "r²SCAN-D4": 19.5, "LC-ωPBE-D3(BJ)": 30.7, "ωB97M-V in C-PCM": 8.3}, "energy_without_thermal_terms_by_ωB97M-V_kJ_per_mol": -59.3, "centre": "Si5", "centre's_charge": 1.88, "centre's_neighbours": [{"atoms": "Si5–O4", "group": "O(As), which leaves", "length_ang": 1.746, "bond_order": 0.56, "charge": -0.94, "hydrogen_bonds_accepted": 1}, {"atoms": "Si5–O6", "group": "OH", "length_ang": 1.691, "bond_order": 0.66, "charge": -0.89, "hydrogen_bonds_accepted": 1, "angle_from_the_leaving_atom": 92}, {"atoms": "Si5–O7", "group": "OH", "length_ang": 1.68, "bond_order": 0.7, "charge": -0.93, "hydrogen_bonds_accepted": 0, "angle_from_the_leaving_atom": 90}, {"atoms": "Si5–O8", "group": "OH", "length_ang": 1.691, "bond_order": 0.66, "charge": -0.89, "hydrogen_bonds_accepted": 1, "angle_from_the_leaving_atom": 92}, {"atoms": "Si5–F9", "group": "F", "length_ang": 1.766, "bond_order": 0.46, "charge": -0.67, "hydrogen_bonds_accepted": 0, "angle_from_the_leaving_atom": 179}]}, {"point": "saddle 2", "what": "Between the two ends of its descents, Si5–O4 breaks.", "unstable_mode_per_cm": "177i", "that_mode_mostly_changes": ["O4–Si5"], "free_energy_at_25_C_kJ_per_mol": {"ωB97M-V": 42.4, "PBE0-D3(BJ)": 42.0, "r²SCAN-D4": 30.7, "LC-ωPBE-D3(BJ)": 49.4, "ωB97M-V in C-PCM": 31.7}, "energy_without_thermal_terms_by_ωB97M-V_kJ_per_mol": -35.1, "centre": "Si5", "centre's_charge": 1.92, "centre's_neighbours": [{"atoms": "Si5–O4", "group": "O(As), which leaves", "length_ang": 2.295, "bond_order": 0.24, "charge": -0.95, "hydrogen_bonds_accepted": 2}, {"atoms": "Si5–O6", "group": "OH", "length_ang": 1.642, "bond_order": 0.75, "charge": -0.94, "hydrogen_bonds_accepted": 0, "angle_from_the_leaving_atom": 86}, {"atoms": "Si5–O7", "group": "OH", "length_ang": 1.644, "bond_order": 0.74, "charge": -0.94, "hydrogen_bonds_accepted": 0, "angle_from_the_leaving_atom": 86}, {"atoms": "Si5–O8", "group": "OH", "length_ang": 1.653, "bond_order": 0.73, "charge": -0.92, "hydrogen_bonds_accepted": 0, "angle_from_the_leaving_atom": 80}, {"atoms": "Si5–F9", "group": "F", "length_ang": 1.653, "bond_order": 0.54, "charge": -0.63, "hydrogen_bonds_accepted": 0, "angle_from_the_leaving_atom": 174}]}, {"point": "the products' complex", "molecules": "SiH₃O₃F + AsH₂O₃⁻ + 3 H₂O", "free_energy_at_25_C_kJ_per_mol": {"ωB97M-V": 29.1, "PBE0-D3(BJ)": 16.1, "r²SCAN-D4": 7.3, "LC-ωPBE-D3(BJ)": 35.1, "ωB97M-V in C-PCM": 9.4}, "energy_without_thermal_terms_by_ωB97M-V_kJ_per_mol": -51.0, "centre": "Si5", "centre's_charge": 1.98, "centre's_neighbours": [{"atoms": "Si5–O4", "group": "O(As), which leaves", "length_ang": 3.584, "bond_order": 0, "charge": -0.99, "hydrogen_bonds_accepted": 2}, {"atoms": "Si5–O6", "group": "OH", "length_ang": 1.632, "bond_order": 0.75, "charge": -0.93, "hydrogen_bonds_accepted": 1}, {"atoms": "Si5–O7", "group": "OH", "length_ang": 1.615, "bond_order": 0.81, "charge": -0.97, "hydrogen_bonds_accepted": 0}, {"atoms": "Si5–O8", "group": "OH", "length_ang": 1.623, "bond_order": 0.78, "charge": -0.95, "hydrogen_bonds_accepted": 0}, {"atoms": "Si5–F9", "group": "F", "length_ang": 1.616, "bond_order": 0.61, "charge": -0.6, "hydrogen_bonds_accepted": 0}]}], "barrier": {"at_25_C_kJ_per_mol": {"ωB97M-V": 42.4, "PBE0-D3(BJ)": 44.4, "r²SCAN-D4": 34.0, "LC-ωPBE-D3(BJ)": 49.4, "ωB97M-V in C-PCM": 36.0}, "range_over_the_methods_kJ_per_mol": 15.4, "that_range_as_percent_of_ωB97M-V's_barrier": 36, "by_ωB97M-V_it_runs": "from the separate reactants to saddle 2", "its_parts_by_ωB97M-V_kJ_per_mol": {"energy_in_a_vacuum": -132.6, "the_continuum": 97.5, "zero_point_energy": 15.6, "thermal_enthalpy": -5.1, "minus_T_times_entropy": 67.0}, "the_same_rise_by_the_structures'_B3LYP-D4_kJ_per_mol": 50.1}, "rates": [{"celsius": 25, "barrier_by_ωB97M-V_kJ_per_mol": 42.4, "log10_of_the_rate_per_second_with_1_mol_per_L_of_etchant": {"ωB97M-V": 5.4, "PBE0-D3(BJ)": 5.0, "r²SCAN-D4": 6.8, "LC-ωPBE-D3(BJ)": 4.1, "ωB97M-V in C-PCM": 6.5}, "log10_of_the_dilute_rate_constant_from_the_separate_reactants_by_ωB97M-V_L_per_mol_s": 5.4}, {"celsius": 80, "barrier_by_ωB97M-V_kJ_per_mol": 54.3, "log10_of_the_rate_per_second_with_1_mol_per_L_of_etchant": {"ωB97M-V": 4.8, "PBE0-D3(BJ)": 4.5, "r²SCAN-D4": 6.1, "LC-ωPBE-D3(BJ)": 3.8, "ωB97M-V in C-PCM": 6.4}}], "net_reaction": {"about": "That bond's reaction with the neutral reagent, between separate molecules in the continuum with no explicit water, each at 1 mol/L but for water, which is pure. Against eight measured equilibria, ωB97M-V's net reactions are 28 kJ/mol (109%) too favourable for the four in which HF replaces a borate's OH, and 6 (47%) off on average for the rest. Against the NBS tables (Wagman et al., J. Phys. Chem. Ref. Data 11, Suppl. 2, 1982), ωB97M-V in SMD hydrates a lone HF 14 kJ/mol (43%) too weakly, and a water 4 kJ/mol (16%) too strongly, which by itself makes the side with HF too high.", "smiles": "F + O[As](O)O[Si](O)(O)O >> O[As](O)O + O[Si](O)(O)F", "free_energy_at_25_C_kJ_per_mol": {"ωB97M-V": -41.3, "PBE0-D3(BJ)": -40.8, "r²SCAN-D4": -45.8, "LC-ωPBE-D3(BJ)": -39.8, "CCSD(T)": -42.5, "ωB97M-V in C-PCM": -38.4}, "energy_without_thermal_terms_by_ωB97M-V_kJ_per_mol": -22.5}, "starts_in_the_search": 10221, "series": ["Si(OH)₃ bound to a glass's dopant through O, in which what changes is the group that leaves", "Si(OH)₃–OAs(OH)₂ with each etchant"], "structures_ang": {"the separate cluster": ["O 0.049 -1.047 -2.097", "As 0.842 -1.771 -0.640", "O -0.822 -2.113 0.030", "O 1.119 -0.210 0.265", "Si 0.146 1.075 0.567", "O 0.611 1.853 1.927", "O 0.305 2.257 -0.554", "O -1.400 0.542 0.675", "H 0.718 -0.869 -2.780", "H -0.749 -2.707 0.797", "H 0.531 1.386 2.773", "H 0.147 2.025 -1.481", "H -1.497 -0.423 0.518"], "the reactants' complex": ["O 1.462 -2.454 1.367", "As 2.105 -0.786 1.414", "O 2.159 -0.393 -0.354", "O 0.569 0.097 1.858", "Si -0.911 0.580 1.373", "O -1.898 -0.654 1.009", "O -0.775 1.611 0.100", "O -1.676 1.344 2.614", "F -0.776 -2.747 0.139", "O 1.681 2.265 -0.698", "O -1.458 0.645 -2.388", "O 0.273 -1.492 -1.892", "H 0.588 -2.570 0.875", "H 1.438 -0.814 -0.918", "H -1.485 -1.505 0.654", "H 0.135 1.939 -0.151", "H -0.362 -0.776 -2.124", "H -1.366 2.228 2.859", "H 2.202 2.776 -0.060", "H -2.386 0.369 -2.403", "H -1.321 1.032 -1.491", "H -0.185 -2.025 -1.190", "H 1.990 1.329 -0.595"], "saddle 1": ["O 0.619 2.634 -0.391", "As -0.688 1.946 -1.415", "O 0.337 0.992 -2.607", "O -0.967 0.440 -0.474", "Si -1.786 0.174 0.932", "O -1.355 1.015 2.297", "O -3.184 1.044 0.563", "O -2.454 -1.334 1.089", "F -0.002 -0.909 1.459", "O 0.746 -2.587 -0.423", "O 2.066 0.640 0.752", "O 2.350 -0.699 -1.692", "H 0.458 -1.994 0.319", "H 0.501 1.532 -3.399", "H -0.562 0.649 2.716", "H -3.817 1.143 1.287", "H -1.805 -2.004 1.348", "H 1.212 -3.321 0.003", "H 1.321 0.077 1.079", "H 1.669 -0.105 -2.081", "H 2.334 0.188 -0.081", "H 1.828 -1.445 -1.316", "H 1.180 1.923 0.035"], "intermediate 1": ["O -1.790 2.734 -0.787", "As -0.364 1.763 -1.340", "O 0.717 2.354 0.005", "O -0.844 0.172 -0.680", "Si -1.427 -0.448 0.845", "O 0.149 -0.602 1.439", "O -2.133 -1.741 0.036", "O -2.301 0.967 1.146", "F -2.027 -1.094 2.375", "O 2.239 -1.269 -0.196", "O 3.196 1.253 -0.539", "O 0.394 -1.639 -2.288", "H -2.147 2.278 0.016", "H 1.634 2.017 -0.158", "H 0.182 -0.997 2.322", "H -2.566 -2.362 0.639", "H -2.771 0.972 1.992", "H 1.514 -1.047 0.438", "H 1.745 -1.498 -1.014", "H 2.921 0.305 -0.420", "H 3.883 1.403 0.127", "H -0.148 -1.025 -1.729", "H -0.056 -2.495 -2.230"], "saddle 2": ["O 1.462 -2.251 -0.574", "As -0.016 -1.780 0.448", "O 1.089 -1.022 1.723", "O -0.399 -0.310 -0.410", "Si 1.110 1.248 -1.158", "O 1.616 1.330 0.402", "O 1.715 0.031 -2.084", "O -0.296 1.989 -1.614", "F 2.072 2.458 -1.745", "O -0.670 0.071 3.553", "O -1.922 1.094 1.339", "O -1.708 -1.015 -2.681", "H 1.325 -3.141 -0.937", "H 0.514 -0.718 2.471", "H 1.420 0.538 0.958", "H 1.594 -0.870 -1.708", "H -1.090 1.469 -1.425", "H -1.193 0.474 2.814", "H -1.273 -0.561 3.974", "H -1.376 0.603 0.664", "H -1.695 2.028 1.213", "H -1.228 -0.770 -1.846", "H -1.049 -0.893 -3.380"], "the products' complex": ["O -0.303 -0.643 2.546", "As -0.571 -2.200 1.527", "O -1.930 -1.505 0.441", "O 0.723 -1.935 0.439", "Si 1.748 1.498 0.512", "O 0.328 1.585 1.311", "O 2.366 0.007 0.550", "O 1.618 2.171 -0.960", "F 2.823 2.450 1.255", "O -1.990 1.150 -0.278", "O -0.254 0.989 -2.434", "O 0.453 -1.649 -2.186", "H -0.922 -0.626 3.295", "H -2.789 -1.796 0.790", "H 0.070 0.776 1.848", "H 1.705 -0.782 0.533", "H 0.944 1.757 -1.577", "H -1.267 1.496 0.283", "H -2.017 0.193 -0.032", "H -0.979 1.066 -1.768", "H -0.009 0.030 -2.405", "H -0.248 -2.242 -2.494", "H 0.499 -1.791 -1.195"]}, "run_times": ["search by a learned potential (OrbMol-v2) plus a model of solvation, 3 runs (10 to 23 atoms): 99 to 1,166 s each on 16 vCPUs (AMD EPYC, Intel Xeon).", "convergence of saddles, with the descents to their ends, by B3LYP-D4 in C-PCM water, in PySCF, 2 runs (23 atoms): 486 to 743 s each on 8 vCPUs (AMD EPYC).", "relaxation of the lowest candidates by B3LYP-D4 in C-PCM water, in PySCF, 3 runs (23 atoms): 410 to 452 s each on 8 vCPUs (AMD EPYC).", "vibrations by B3LYP-D4 in C-PCM water, in PySCF, 6 runs (13 to 23 atoms): 223 to 859 s each on 16 vCPUs (AMD EPYC, Intel Xeon).", "relaxation of the lowest candidates by B3LYP-D4 in C-PCM water, in PySCF, 5 runs (2 to 13 atoms): 12 to 350 s each on 4 vCPUs (AMD EPYC, Intel Xeon).", "vibrations by B3LYP-D4 in C-PCM water, in PySCF, 4 runs (2 to 10 atoms): 7 to 75 s each on 4 vCPUs (AMD EPYC, Intel Xeon).", "search by a learned potential (OrbMol-v2) plus a model of solvation, 3 runs (2 to 8 atoms): 11 to 149 s each on 4 vCPUs (AMD EPYC).", "def2-TZVPD single points in PySCF, in four functionals in SMD water, and in ωB97M-V also in C-PCM and a vacuum, 10 runs (2 to 23 atoms): 11 to 1,069 s each on 4 vCPUs (AMD EPYC, Intel Xeon)."]}